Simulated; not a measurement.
{"formula": "CsSnVBr6", "space_group": "P312", "property": "refractive index and optical absorption", "method": {"name": "r²SCAN+U+rVV10 by independent particles, moved to HSE06's gap, without excitons, local fields, phonons or spin–orbit coupling", "program": "dft", "known_error": "We have no test on magnets, and in our tests on 54 other crystals with direct gaps over 1.2 eV, it missed the refractive index measured below the gap by 3% on average."}, "notes": ["In a magnet one shift for all transitions is crude, and those within an ion's own shell, which colour many such crystals, are missing.", "HSE06 can hold up moments and open a false gap in a compound that is really a metal, as many with one d electron or a mixed valence are.", "The onsets share the error of HSE06's gap. In our tests on 44 magnetic insulators of 3d metals, HSE06 missed the measured gap, mostly an edge of absorption, by 0.7 eV on average, and was usually too wide.", "The remaining notes are on the crystal's structure and ground state.", "In our tests on five chlorides and bromides, the gap in r²SCAN with a U was up to 1.5 eV too narrow.", "r²SCAN+U+rVV10 can choose the wrong magnetic order, or give one to a crystal that really has none."], "caution": "The crystal's structure or ground state is in some doubt; see the notes after the results.", "structure": {"cell": {"a": 6.992, "c": 8.064}, "sites": [["Cs", "1a", 0, 0, 0], ["Sn", "1d", "1/3", "2/3", 0.5], ["V", "1f", "2/3", "1/3", 0.5], ["Br", "6l", 0.3718, 0.0221, 0.6888]], "relaxed_in": "r²SCAN+U+rVV10 (U = 1 eV on V)", "starting_structure": "a calculated one from the Alexandria database"}, "values": {"refractive_index_at_long_wavelengths": 2.16, "electronic_permittivity": 4.65, "refractive_index_at_589_nm": 1.82, "refractive_index_at_589_nm_by_polarisation": {"across c": 1.75, "along c": 1.96}, "birefringence_at_long_wavelengths": 0.383, "birefringence_at_589_nm": 0.208, "abbe_number": null, "onset_of_direct_absorption_at_1_per_μm_eV": 1.19, "onset_above_band_gap_eV": 0.16, "onset_of_direct_absorption_at_10_per_μm_eV": 1.23, "direct_absorption_at_589_nm_per_μm": 0, "efficiency_of_an_ideal_solar_cell_0.5_μm_thick_by_direct_absorption_percent": 14.1}, "ground_state": {"method": "r²SCAN+U+rVV10", "program": "dft", "energy_above_hull_meV_per_atom": 90, "magnetic_order": "antiferromagnetic", "kind_of_order_is_decided_in_this_method": false}, "notes_on_the_results": {"notes": ["Every transition is moved up by 0.41 eV, which makes the least direct gap 1.08 eV, as in HSE06. The band gap in HSE06 is 1.04 eV, and without phonons nothing is absorbed between the two.", "The transition across r²SCAN+U+rVV10's least direct gap is forbidden or nearly so: its Kane energy 2|p|²/m is under 0.01 eV. No transition at that point up to 3.0 eV higher has a mean Kane energy of 1 eV.", "Some polarisation reaches 1 per μm at 1.08 eV, and at 1.19 eV all of them do, a spread of 0.12 eV. By axis, it is first reached at 1.19 eV across c and 1.08 eV along c. In between, the strongest absorption falls back to 1.4 per μm, at 1.19 eV.", "Up to 8 eV, the mean ε₂, smoothed by 0.1 eV, has 5 peaks, of which the lowest in energy and the most prominent are 7.3 at 1.3 eV, 3.0 at 4.4 eV, 2.9 at 5.0 eV and 5.4 at 6.8 eV.", "The mean index rises by 0.2857 from 656 to 486 nm, for an Abbe number of 2.9, which doesn't count, since the crystal absorbs at or near those wavelengths.", "Sunlight (AM1.5G) offers 46.2 mA/cm² above the band gap of 1.04 eV, of which a film 500 nm thick on a mirror, with no reflection at its front, absorbs 21.0. With only the radiative loss of a perfect absorber with that gap, a film's efficiency would be 14.1%.", "The remaining notes are on the crystal's structure and ground state.", "The magnetic order is undecided, since the lowest states are too close to rank with confidence.", "The gap depends on the order: in r²SCAN+U+rVV10 and on the same k-points, another state, with a net moment of 2.0 μB per formula unit, has a gap that is 0.06 eV narrower."]}, "run_times": {"this_property": ["HSE06 single point with band energies, 2 runs (18 atoms, 12 k-points, bands at 10 k-points, spin-polarised): 60 s to 2.1 min each on 32 vCPUs.", "PBEsol+U single point, 2 runs (18 atoms, 9 k-points, spin-polarised): 15 to 21 s each on 4 vCPUs (Intel Xeon).", "PBEsol+U search for the lowest filling of the orbitals (18 atoms, 9 k-points, spin-polarised, light settings): 17 s on 4 vCPUs (Intel Xeon).", "r²SCAN+U+rVV10 single point with independent-particle optics (18 atoms, 54 k-points, 203 bands, k·p interpolation between the k-points, spin-polarised): 3.2 min on 16 vCPUs (Intel Xeon).", "r²SCAN+U+rVV10 single point with independent-particle optics (18 atoms, 54 k-points, 1 k-point for the optics, 42 empty bands, spin-polarised): 2.8 min on 16 vCPUs (Intel Xeon).", "Together these used 3.3 vCPU-hours."]}}